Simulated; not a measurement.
{"material": "amorphous SiO₂", "defect": "Nb in place of Si", "method": "These results are calculated by density functional theory, in the hybrid HSE06 unless a key names another functional. The film is modelled by 6 periodic cells, with no surface, which were chosen from 12 for a low energy, a wide gap and few dangling bonds. First the learned potential PET-MAD-S 1.6 quenched them from the melt at about 80 K/ps, with springs to keep hot anions from pairing. r²SCAN then aged each by keeping whichever of over 100 local disturbances lowered it, and r²SCAN+rVV10 relaxed it to zero stress. Plain r²SCAN then relaxed its atoms once more. Each site is a random Si atom of a cell. The film only relaxes about the defect, and isn't melted or annealed with it, so an impurity that was there during growth may be bonded otherwise. Our plane-wave PAW DFT code relaxed each charge at fixed volume and spin, first in r²SCAN (500 eV) from distorted starts and from the neighbouring charges' structures, and then in HSE06 (450 eV) from the best of those, at the k-point (¼, ¼, ¼), with Γ too for the band edges. Spin–orbit coupling and zero-point motion are left out. Charged cells have Kumagai and Oba's correction, and vertical levels that of Gake et al., both in our own code, with the film's dielectric constants from perturbation theory in r²SCAN, at Γ in one to three of its cells.", "known_error": "In our tests, mostly on vacancies, H and main-group guests in oxides and nitrides, a site's thermodynamic level in HSE06 moved by 0.05 eV in VASP at the same structures (root mean square), by 0.2 in a cell four times as large, and by 0.2 with 60% more starts, which moved a mean of six sites by 0.1. Most hardly moved, and a few by 1 eV or more. Those starts moved HSE06's vertical levels by 0.4 eV, and formation energies in both HSE06 and r²SCAN by 0.2, apart from two sites in Si₃N₄. Where we compared them, HSE06's gaps of such cells lay from about 1.5 eV under measured ones (SiO₂ and AlN) to about 1 over (Nb₂O₅), so whether a level near an edge is in a real film's gap isn't settled.", "check_against_measurements": "In HSE06, eleven vertical levels in amorphous oxides were 0.9 eV from measured absorption, photoemission and detrapping energies (root mean square), which misses our bar of 0.6, though an absorption also has the attraction that these leave out. The error in a change was 1.2 eV, against 2.1 for predicting none. HSE06's thermodynamic levels in two silicate glasses failed against redox potentials in melts: under 80% of pairs were in order, and changes were worse than predicting none. A melt compensates each charge and these cells don't, and the errors follow the defect's charge, by about 1 eV for each unit.", "warnings": ["Some of these results are doubtful; see the notes after them."], "definitions": "A level is the Fermi level at which two relaxed charges are equal in energy, whatever barrier lies between them. A vertical level keeps the atoms of its first charge, and has no attraction between electron and hole. Each method's edges are its own highest filled and lowest empty levels of the same cell with nothing added. They can be tail states, and they and the film's own traps can lie on the miscoordinated atoms that a fast quench leaves. U is the level at which a charge gains an electron less that at which it loses one. It is given only at sites where every carrier is on or beside the defect, and the spin on the Nb changes in both steps with no bond between anions made or broken, so its mean needn't be the difference of the mean levels. A carrier counts as spread if under about half of it lies in a sphere of 15 atoms' volume. So small a cell can't hold a shallow, hydrogen-like state. A state with no unpaired electron is spin-restricted. Each method has its own state of each charge, which is the lowest that it found, except that one with a spread carrier has to be 0.7 eV lower to count, and one with a carrier trapped elsewhere 0.5 eV. Charges that weren't tried can be lower, as the film itself can trap further carriers. A bond is any contact within 0.45 Å of the covalent radii's sum that no third atom bridges at over 80°. Formation energies have the Fermi level at the method's own valence edge, and exchange atoms with bcc Nb and Si. They leave out what the glass itself gained, where undoing the defect shows a gain. If the Nb held all the change, its formal valence would be the charge plus 4. An atom's spin or share is that in its Voronoi cell.", "charges_tried": ["+1", "0", "−1"], "site": "4 of 6", "place_angstrom": [1.75, 9.32, 0.18], "bonds_of_the_Si_that_was_there_in_r2scan": "O at 1.60, O at 1.61, O at 1.62, O at 1.63 Å", "the_host_cells_atoms_by_number_of_bonds_in_r2scan": {"O": {"2": 72}, "Si": {"4": 36}}, "structure_before_relaxing_made_from_the_r2scan_host": {"lattice_angstrom": [[11.41, 0.223, 0.147], [0.223, 12.046, -0.093], [0.147, -0.094, 12.041]], "positions_angstrom": {"O1": [6.45, 6.72, 9.76], "O2": [2.23, 5.91, 9.3], "O3": [4.02, 2.93, 5.45], "O4": [10.4, 8.56, 7.47], "O5": [5.74, 7.65, 3.22], "O6": [7.11, 5.96, 4.76], "O7": [0.32, 7.21, 5.34], "O8": [8.82, 6.35, 10.98], "O9": [1.37, 2.46, 5.57], "O10": [2.19, 7.84, 0.59], "O11": [10.82, 7.59, 9.81], "O12": [8.54, 3.82, 3.38], "O13": [9.56, 9.75, 0.67], "O14": [0.62, 6.13, 2.06], "O15": [2.11, 3.49, 10.1], "O16": [2.99, 0.72, 0.73], "O17": [9.32, 1.79, 11.4], "O18": [7.53, 3.39, 10.34], "O19": [2.1, 5.39, -0.1], "O20": [8.38, 8.29, 9.2], "O21": [4.98, 0.57, 4.84], "O22": [0.73, 9.84, 1.33], "O23": [10.17, 10.09, 9.67], "O24": [11.16, 5.97, 7.54], "O25": [3.62, 11.52, 2.97], "O26": [10.0, 3.88, 6.52], "O27": [7.49, 8.54, 4.92], "O28": [10.43, 8.42, 2.69], "O29": [8.2, 3.86, 0.78], "O30": [3.13, 5.92, 2.19], "O31": [2.86, -0.24, 10.22], "O32": [2.95, 11.1, 7.57], "O33": [11.42, 5.29, 10.76], "O34": [10.65, 7.32, 0.34], "O35": [8.27, 2.16, 5.46], "O36": [7.47, 8.48, 11.68], "O37": [3.11, 10.21, 0.08], "O38": [9.35, 5.94, 2.15], "O39": [6.85, 1.59, 12.06], "O40": [8.44, 2.44, 8.03], "O41": [0.8, 11.22, 8.96], "O42": [5.89, 10.27, 3.75], "O43": [2.76, 7.3, 4.4], "O44": [5.35, 11.64, 11.32], "O45": [9.19, 6.81, 5.99], "O46": [11.1, 11.71, 11.49], "O47": [2.26, 4.69, 4.49], "O48": [6.73, 4.58, 8.16], "O49": [2.59, 4.38, 7.09], "O50": [1.54, 11.88, 5.49], "O51": [7.61, 9.15, 2.22], "O52": [5.39, 0.44, 1.81], "O53": [3.8, 2.08, 2.99], "O54": [6.28, 2.6, 3.87], "O55": [11.81, 1.99, 10.95], "O56": [10.29, 11.2, 2.79], "O57": [11.46, 3.49, 8.66], "O58": [3.84, 10.42, 5.31], "O59": [6.74, 5.4, 2.25], "O60": [1.11, 9.35, 10.81], "O61": [11.14, 1.33, 4.03], "O62": [2.44, 7.03, 6.97], "O63": [10.72, 1.42, 1.46], "O64": [1.68, 9.3, 5.96], "O65": [4.7, 5.42, 4.09], "O66": [1.8, 1.4, 8.53], "O67": [9.22, 4.8, 8.84], "O68": [4.54, 5.96, 8.07], "O69": [8.6, 1.27, 3.06], "O70": [7.46, 11.13, 0.4], "O71": [6.77, 7.05, 7.12], "O72": [10.57, 1.37, 6.57], "Si73": [7.89, 2.45, 3.93], "Si74": [8.23, 4.77, 2.11], "Si75": [3.82, 0.72, 2.11], "Si76": [6.12, 0.23, 0.39], "Si77": [1.97, 6.35, 1.17], "Si78": [8.0, 2.65, 11.69], "Si79": [2.95, 5.78, 7.85], "Si80": [3.76, 11.54, 11.54], "Si81": [0.41, 1.15, 5.37], "Si82": [2.25, 11.88, 8.77], "Si83": [7.95, 3.77, 8.85], "Si84": [1.83, 7.72, 5.65], "Si85": [2.46, 10.69, 6.08], "Si86": [10.61, 7.2, 6.61], "Si87": [1.05, 2.46, 9.49], "Si88": [10.56, 6.99, 1.92], "Si89": [4.66, 11.19, 4.19], "Si90": [10.52, 4.55, 7.9], "Si91": [2.54, 3.59, 5.66], "Si92": [7.95, 9.63, 0.71], "Si93": [9.93, 8.66, 9.0], "Si94": [10.43, 6.55, 10.97], "Si95": [10.15, 0.79, 2.86], "Si96": [11.5, 10.68, 10.33], "Si97": [10.6, 9.87, 1.92], "Si98": [6.05, 6.09, 3.54], "Si99": [10.74, 1.23, 11.89], "Si100": [3.17, 5.84, 3.8], "Si101": [6.7, 8.92, 3.54], "Si102": [7.73, 7.46, 10.43], "Si103": [1.66, 4.98, 10.49], "Si104": [4.8, 2.09, 4.31], "Si105": [9.32, 2.41, 6.65], "Si106": [7.63, 7.13, 5.74], "Si107": [6.13, 6.09, 8.27], "Nb108": [1.75, 9.32, 0.18]}}, "gap_in_hse06_ev": 7.47, "gap_in_r2scan_ev": 6.37, "levels": [{"charges": "+1/0", "above_valence_edge_in_hse06_ev": 3.95, "below_conduction_edge_in_hse06_ev": 3.52, "above_valence_edge_in_r2scan_ev": 3.14}, {"charges": "0/−1", "above_valence_edge_in_hse06_ev": 6.47, "below_conduction_edge_in_hse06_ev": 1.0, "above_valence_edge_in_r2scan_ev": 5.48}], "vertical_levels": [{"from_charge": "+1", "to_charge": "0", "above_valence_edge_in_hse06_ev": 5.49, "below_conduction_edge_in_hse06_ev": 1.99}, {"from_charge": "0", "to_charge": "+1", "above_valence_edge_in_hse06_ev": 2.58, "below_conduction_edge_in_hse06_ev": 4.89}, {"from_charge": "0", "to_charge": "−1", "above_valence_edge_in_hse06_ev": 7.75, "below_conduction_edge_in_hse06_ev": -0.28, "notes_on_hse06": ["Here it lies within the conduction band."]}, {"from_charge": "−1", "to_charge": "0", "above_valence_edge_in_hse06_ev": 5.18, "below_conduction_edge_in_hse06_ev": 2.29}], "u_by_charge_in_hse06_ev": {"0": 2.52}, "states_in_hse06": [{"charge": "+1", "unpaired_electrons": 0, "lowest_of_the_charges_tried_at_fermi_levels": "below 3.95 eV", "formation_energy_in_r2scan_ev": -1.15, "correction_included_in_hse06_ev": 0.57, "bonds_of_the_added_Nb": "O at 1.81, O at 1.82, O at 1.83, O at 1.84 Å", "unpaired_electrons_tried_in_either_method": [0], "starts": {"HSE06": 1, "r²SCAN": 7}, "largest_force_ev_per_angstrom": 0.046, "relaxed_positions_of_atoms_that_moved_over_0.15_angstrom": {"O10": [2.28, 7.68, 0.75], "O11": [10.83, 7.73, 9.87], "O16": [3.06, 0.82, 0.63], "O17": [9.52, 2.05, 11.35], "O23": [10.15, 10.2, 9.48], "O29": [8.23, 4.01, 0.73], "O30": [3.09, 5.68, 2.26], "O37": [3.43, 10.35, 0.02], "O39": [7.14, 1.59, 12.2], "O41": [0.83, 11.37, 8.87], "O44": [5.51, 11.95, 11.16], "O46": [11.02, 11.76, 11.38], "O55": [12.0, 1.92, 10.96], "O58": [3.77, 10.41, 5.18], "O60": [1.09, 9.48, 10.64], "O66": [1.95, 1.46, 8.5], "Si77": [1.96, 6.14, 1.26], "Si78": [8.11, 2.75, 11.69], "Si80": [3.94, 11.75, 11.41], "Si96": [11.44, 10.83, 10.16]}}, {"charge": "0", "unpaired_electrons": 1, "carriers": "on or beside the defect", "lowest_of_the_charges_tried_at_fermi_levels": "above 3.95 eV and below 6.47 eV", "formation_energy_in_r2scan_ev": 2.0, "bonds_of_the_added_Nb": "O at 1.89, O at 1.89, O at 1.91, O at 1.92 Å", "atoms_with_most_spin": [{"atom": "Nb108", "spin": 0.78}], "unpaired_electrons_tried_in_either_method": [1], "starts": {"HSE06": 2, "r²SCAN": 11}, "largest_force_ev_per_angstrom": 0.018, "relaxed_positions_of_atoms_that_moved_over_0.15_angstrom": {"O4": [10.22, 8.45, 7.44], "O5": [5.63, 7.68, 3.48], "O6": [7.02, 5.9, 4.86], "O10": [2.32, 7.88, 1.19], "O11": [10.84, 7.84, 9.87], "O13": [9.41, 9.79, 0.72], "O15": [2.19, 3.65, 10.23], "O16": [3.15, 0.72, 0.55], "O17": [9.77, 2.5, 11.42], "O19": [2.09, 5.72, -0.15], "O20": [8.35, 8.48, 9.35], "O22": [0.56, 10.02, 1.29], "O23": [10.23, 10.31, 9.29], "O24": [11.14, 5.93, 7.68], "O25": [3.96, 11.48, 2.69], "O26": [10.1, 3.8, 6.65], "O27": [7.58, 8.45, 5.0], "O29": [7.97, 4.0, 0.78], "O30": [3.0, 5.56, 2.26], "O31": [3.11, -0.26, 10.01], "O32": [2.96, 11.21, 7.38], "O33": [11.48, 5.47, 10.68], "O36": [7.38, 8.37, 11.78], "O37": [3.64, 10.24, -0.22], "O38": [9.26, 6.05, 2.08], "O39": [7.6, 1.32, 12.05], "O41": [0.87, 11.58, 8.84], "O42": [6.05, 10.29, 3.89], "O43": [2.64, 7.2, 4.31], "O44": [5.64, 12.02, 11.09], "O45": [9.22, 6.59, 5.97], "O46": [10.75, 11.97, 11.17], "O47": [2.18, 4.6, 4.62], "O50": [1.42, 11.78, 5.34], "O51": [7.58, 8.95, 2.32], "O52": [5.54, 0.9, 1.6], "O55": [12.17, 1.89, 11.03], "O56": [10.14, 11.24, 2.84], "O57": [11.55, 3.44, 8.81], "O58": [3.74, 10.43, 5.06], "O59": [6.65, 5.55, 2.32], "O60": [1.08, 9.75, 10.63], "O62": [2.56, 6.96, 6.88], "O66": [2.13, 1.59, 8.57], "O67": [9.25, 4.64, 8.95], "O70": [7.15, 10.94, 0.63], "O71": [6.89, 7.02, 7.21], "Si74": [8.11, 4.9, 2.11], "Si75": [3.97, 0.81, 1.95], "Si76": [6.34, 0.32, 0.34], "Si77": [1.95, 6.32, 1.33], "Si78": [8.21, 2.77, 11.69], "Si80": [4.08, 11.66, 11.31], "Si82": [2.41, 12.03, 8.64], "Si87": [1.27, 2.51, 9.58], "Si90": [10.57, 4.46, 8.05], "Si92": [7.82, 9.51, 0.83], "Si94": [10.5, 6.72, 10.96], "Si96": [11.45, 10.99, 10.09], "Si98": [5.96, 6.11, 3.67], "Si99": [10.85, 1.39, 11.83], "Si100": [3.08, 5.7, 3.85], "Si101": [6.72, 8.86, 3.68], "Si103": [1.7, 5.16, 10.48], "Nb108": [1.95, 9.42, 0.15]}}, {"charge": "−1", "unpaired_electrons": 2, "carriers": "on or beside the defect", "lowest_of_the_charges_tried_at_fermi_levels": "above 6.47 eV", "formation_energy_in_r2scan_ev": 7.47, "correction_included_in_hse06_ev": 0.28, "bonds_of_the_added_Nb": "O at 1.96, O at 2.00, O at 2.00, O at 2.01 Å", "atoms_with_most_spin": [{"atom": "Nb108", "spin": 1.57}], "other_minima": [{"uncorrected_energy_over_this_in_hse06_ev": 0.01, "unpaired_electrons": 0}, {"uncorrected_energy_over_this_in_hse06_ev": 0.18, "unpaired_electrons": 0}], "unpaired_electrons_tried_in_either_method": [0, 2], "starts": {"HSE06": 3, "r²SCAN": 15}, "largest_force_ev_per_angstrom": 0.013, "relaxed_positions_of_atoms_that_moved_over_0.15_angstrom": {"O4": [10.17, 8.45, 7.43], "O5": [5.62, 7.69, 3.49], "O6": [7.01, 5.89, 4.85], "O9": [1.37, 2.34, 5.66], "O10": [2.2, 7.93, 1.4], "O11": [10.81, 7.87, 9.85], "O12": [8.45, 3.93, 3.31], "O13": [9.39, 9.79, 0.69], "O14": [0.44, 6.02, 2.09], "O15": [2.19, 3.69, 10.3], "O16": [3.16, 0.71, 0.59], "O17": [9.76, 2.53, 11.42], "O18": [7.46, 3.25, 10.33], "O19": [2.06, 5.81, -0.11], "O20": [8.33, 8.52, 9.34], "O22": [0.56, 10.02, 1.15], "O23": [10.21, 10.36, 9.25], "O24": [11.13, 5.94, 7.7], "O25": [3.93, 11.47, 2.76], "O26": [10.13, 3.8, 6.66], "O27": [7.6, 8.43, 4.97], "O29": [7.96, 4.07, 0.73], "O30": [2.93, 5.54, 2.28], "O31": [3.07, -0.25, 10.05], "O32": [2.93, 11.23, 7.43], "O33": [11.48, 5.5, 10.65], "O35": [8.3, 2.34, 5.43], "O36": [7.36, 8.35, 11.78], "O37": [3.86, 10.24, -0.23], "O38": [9.19, 6.1, 2.11], "O39": [7.59, 1.38, 12.12], "O41": [0.81, 11.7, 8.84], "O42": [6.04, 10.29, 3.96], "O43": [2.64, 7.2, 4.34], "O44": [5.63, 12.18, 11.06], "O45": [9.22, 6.57, 5.96], "O46": [10.7, 12.01, 11.14], "O47": [2.16, 4.6, 4.65], "O50": [1.42, 11.77, 5.36], "O51": [7.52, 9.0, 2.3], "O52": [5.55, 0.82, 1.65], "O55": [12.17, 1.92, 11.06], "O57": [11.58, 3.46, 8.83], "O58": [3.75, 10.44, 5.14], "O59": [6.6, 5.54, 2.32], "O60": [1.07, 9.77, 10.53], "O66": [2.17, 1.63, 8.62], "O67": [9.25, 4.62, 8.96], "O70": [7.14, 10.95, 0.5], "Si74": [8.08, 4.93, 2.1], "Si75": [3.96, 0.77, 1.98], "Si76": [6.33, 0.35, 0.33], "Si77": [1.89, 6.39, 1.38], "Si78": [8.21, 2.8, 11.69], "Si80": [4.1, 11.67, 11.33], "Si82": [2.37, 12.06, 8.69], "Si87": [1.28, 2.54, 9.63], "Si90": [10.59, 4.47, 8.07], "Si92": [7.81, 9.53, 0.8], "Si93": [9.87, 8.83, 8.96], "Si94": [10.48, 6.74, 10.94], "Si96": [11.43, 11.01, 10.08], "Si98": [5.93, 6.11, 3.67], "Si99": [10.84, 1.4, 11.83], "Si100": [3.05, 5.7, 3.86], "Si103": [1.7, 5.2, 10.52], "Nb108": [2.11, 9.4, 0.04]}}], "notes_on_the_results": {"warnings": ["HSE06 often shares a hole between two O in silica, as at five of our six sites of Al there, where spin resonance finds it on one."]}}